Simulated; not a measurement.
{"material": "amorphous SiO₂/largely crystalline HfO₂ with an oxide layer of 75% Ce and 25% Tc", "family": "dipole layers between amorphous silica and largely crystalline hafnia", "design": {"dopant": "Ce", "codopant": "Tc", "share": 25}, "added_cations_1e14_per_cm2": {"Ce": 5.44, "Tc": 1.81}, "method": "Learned potentials made this structure. NEP89 quenched the two films, and PET-MAD relaxed them, and then, with every mass set to 25 u, melted the middle of the stack at 5000 K, held it at 3200 K for 4.5 ps, cooled it to 1400 K in 9 ps and then to 100 K, and relaxed it. r²SCAN at 500 eV (PAW, Γ point, dipole correction) then relaxed it for up to 12 steps, towards 0.12 eV/Å. Atoms tagged 0 stayed where the potentials put them, and those tagged 2 moved as one body. The undoped stacks' and crystalline oxides' values were calculated beforehand in the DFT code, with the same PAW files. A threshold shift is the vacuum step of a blank, which is the same stack with a layer of HfO₂, less this stack's. In trials with Tc alone, no chain of bonds joined the silica to the hafnia in 8 of 11 cells. The shift of such a cell is that of two separate faces with the oxide between them, and not of a bonded gate stack.", "check_against_measurements": "This method missed its check: for six elements, differences between mean shifts were 0.32 V off, where 0.25 was allowed and predicting no change gives 0.44. That supports a large change's direction, and not its size. The other quantities are unchecked. No measured shift was compared for Ce. No measured shift was compared for Tc.", "limits": "There is no silicon channel, gate metal or fixed charge, and the layer was put at the interface by hand. The potentials have no explicit long-range electrostatics. PET-MAD's energies favour large dipoles more than r²SCAN's do, so it probably exaggerates differences between layers. The slab's free faces can set its gap. The melt's height is fixed by an assumed volume for each oxide, which the added thickness mostly repeats.", "note": "This is one small glass. Its step scatters from glass to glass by 0.6 to 1.2 V, depending on the layer, so only the mean of many is a prediction. A state's shares are as the DFT code divides it among the atoms, and another division would give other shares.", "zero_of_the_shifts": "The blank only adds HfO₂ to HfO₂, which should shift nothing, yet its vacuum step lies 0.26 ± 0.05 V from that of the stack with no layer, for an unknown cause. So the zero of these shifts is unsure by about that much, and those from the blank were mostly more negative than the measured ones.", "threshold_shift_of_all_cells_V": {"mean": -0.52, "standard_error": 0.061, "cells": 114, "mean_from_the_stack_with_no_layer": -0.253}, "r2SCAN": {"vacuum_step_hafnia_less_silica_eV": -0.917, "slab_gap_eV": 1.155, "highest_filled_state_shares": {"Si": 0.0, "O": 0.93, "Hf": 0.05, "Ce": 0.02, "Tc": 0.0}, "lowest_empty_state_shares": {"Si": 0.0, "O": 0.04, "Hf": 0.0, "Ce": 0.94, "Tc": 0.02}, "threshold_shift_V": -0.502, "largest_force_left_eV_per_angstrom": 0.103, "dopants": {"Ce": {"effective_coordination_number": 5.16, "oxygen_bond_angstrom": 2.244, "share_of_its_oxygens_on_Si": 0.45, "share_of_its_oxygens_on_Hf": 0.48}, "Tc": {"effective_coordination_number": 4.16, "oxygen_bond_angstrom": 1.741, "share_of_its_oxygens_on_Si": 0.0, "share_of_its_oxygens_on_Hf": 0.56}}, "Si_O_Si_bridges": 42, "oxygens_on_one_Si": 12, "O_O_bonds": 0}, "structure_from_the_learned_potentials": {"cell_angstrom": [10.5, 10.5, 30.0], "elements": "Si O O Si Si Si Si O O Si Si O Si O O O O O O Si O O Si O O O O Si O Si O Si O O O O O O Si O O O Si O Si O Si Si O Si O Si Si O O Si O O O O O O O Si O Si O O O O O O O O O Hf Hf Hf O O O Hf O Hf O Hf O Hf Hf Hf O O O Hf O O Hf Hf O O Hf Hf O O O Hf O O Hf O O Hf O O O O O Hf Hf O O Hf O O Hf O O Hf Hf O O O O O O O O O O O Hf O O O O O O Ce O O Ce O Ce Tc O O O O O O O O Ce Ce Ce O O O Tc O O", "tags": "000110000011010101110110011001011111011101001111100011011110010010101010121212222212222122112112112121211122111211212122112212222111211211211122111111111111111111111111111", "positions_angstrom": [[0.76, 0.581, 5.924], [4.452, 4.374, 8.09], [8.65, 3.185, 6.813], [4.379, 4.002, 12.062], [9.634, 3.475, 10.391], [4.683, 7.5, 6.624], [5.706, 1.906, 6.017], [0.191, 9.733, 6.631], [2.17, 0.05, 5.272], [8.631, 1.666, 6.224], [5.967, 8.38, 10.002], [6.574, 8.631, 11.494], [9.533, 9.768, 7.774], [7.012, 7.016, 15.57], [4.379, 6.017, 6.011], [9.804, 1.982, 9.768], [1.183, 1.844, 6.85], [4.204, 1.222, 10.014], [8.149, 3.497, 11.068], [9.037, 10.393, 12.932], [5.341, 3.475, 5.752], [5.642, 9.789, 9.157], [7.491, 4.128, 12.405], [3.704, 10.429, 7.527], [3.813, 7.754, 7.98], [5.583, 0.346, 12.246], [3.637, 4.94, 13.119], [9.352, 4.511, 7.417], [2.787, 3.875, 6.114], [5.61, 7.762, 15.371], [4.206, 8.718, 5.633], [8.878, 2.552, 14.502], [10.207, 9.939, 9.228], [2.25, 5.5, 17.616], [9.091, 9.786, 16.398], [7.635, 9.972, 13.58], [7.197, 1.58, 5.474], [0.409, 7.058, 11.934], [3.198, 4.436, 9.155], [7.591, 3.124, 13.701], [8.646, 0.603, 7.467], [3.775, 4.106, 10.59], [1.56, 3.396, 7.061], [2.054, 3.38, 8.606], [3.262, 7.403, 9.433], [5.162, 8.44, 16.781], [3.197, 6.224, 14.001], [4.227, 0.984, 11.671], [2.187, 8.446, 9.987], [7.62, 7.162, 7.772], [9.89, 1.242, 5.231], [4.726, 0.668, 8.557], [6.279, 9.494, 12.832], [3.016, 0.16, 12.33], [8.622, 8.436, 7.769], [10.01, 0.531, 10.396], [6.985, 7.285, 9.283], [3.993, 2.446, 12.398], [5.932, 4.323, 12.081], [9.582, 4.357, 9.013], [0.354, 4.46, 6.782], [0.763, 0.565, 11.413], [4.675, 0.869, 5.297], [4.265, 4.461, 6.466], [8.778, 0.031, 11.339], [3.661, 10.243, 5.902], [2.594, 5.927, 9.295], [8.454, 5.859, 7.188], [2.948, 7.473, 13.022], [5.608, 1.663, 7.634], [8.251, 5.492, 12.784], [6.298, 7.531, 6.885], [9.801, 7.107, 15.072], [6.514, 1.581, 24.767], [10.19, 9.349, 13.374], [5.076, 1.58, 23.241], [8.435, 0.776, 17.577], [10.332, 5.075, 23.236], [6.188, 10.328, 22.954], [8.959, 5.074, 24.705], [3.662, 6.835, 22.761], [10.326, 1.579, 23.238], [9.166, 2.31, 18.773], [5.074, 8.581, 23.246], [3.66, 10.333, 22.758], [7.662, 10.328, 24.339], [8.921, 3.319, 22.753], [3.65, 6.659, 20.647], [7.664, 6.827, 24.339], [7.665, 3.324, 24.337], [1.9, 7.243, 19.701], [7.63, 4.814, 20.408], [3.703, 8.585, 24.719], [0.836, 5.329, 19.352], [4.466, 7.054, 18.867], [8.914, 6.829, 22.754], [3.651, 0.078, 20.59], [8.372, 10.146, 20.642], [1.262, 8.58, 24.766], [10.14, 5.009, 21.008], [2.412, 6.829, 24.343], [0.765, 1.534, 19.369], [6.197, 3.328, 22.945], [10.291, 1.746, 21.111], [0.614, 8.195, 17.332], [3.882, 3.385, 20.682], [0.948, 3.327, 22.946], [6.52, 5.076, 24.766], [0.5, 8.663, 19.322], [1.614, 1.412, 17.28], [2.479, 4.894, 20.502], [2.413, 3.327, 24.34], [9.843, 10.402, 19.02], [1.024, 3.442, 18.702], [0.941, 6.829, 22.953], [4.547, 8.561, 21.033], [0.939, 10.33, 22.952], [8.37, 6.619, 20.57], [2.409, 10.33, 24.343], [8.955, 8.579, 24.709], [4.909, 5.142, 21.169], [5.868, 8.606, 19.083], [3.704, 1.58, 24.715], [3.67, 3.326, 22.757], [8.637, 3.085, 20.621], [6.189, 6.83, 22.955], [1.268, 5.077, 24.766], [10.326, 8.58, 23.239], [5.08, 5.077, 23.242], [9.818, 6.838, 19.178], [7.362, 10.039, 18.766], [4.756, 10.245, 19.073], [8.911, 10.33, 22.752], [10.117, 5.065, 17.27], [4.857, 1.637, 21.19], [6.515, 8.578, 24.769], [1.755, 10.121, 19.932], [3.877, 0.776, 15.591], [1.262, 1.583, 24.767], [7.596, 1.462, 20.908], [0.045, 8.925, 15.441], [9.917, 8.657, 21.069], [3.708, 5.078, 24.711], [8.954, 1.574, 24.712], [4.921, 3.587, 18.883], [9.502, 1.373, 13.498], [1.859, 5.795, 14.828], [1.387, 2.05, 13.101], [2.584, 1.923, 20.205], [6.436, 1.743, 17.424], [1.205, 3.934, 16.4], [7.039, 4.472, 17.173], [2.98, 7.419, 17.135], [2.455, 0.183, 16.215], [2.193, 2.885, 14.676], [7.332, 7.064, 18.651], [4.329, 6.66, 15.146], [0.222, 3.777, 11.582], [1.048, 0.434, 15.028], [2.81, 9.687, 17.616], [10.119, 3.632, 14.523], [5.513, 8.692, 14.018], [8.58, 6.598, 17.006], [10.287, 5.762, 13.3], [1.689, 8.829, 11.996], [4.604, 7.531, 10.346], [2.2, 8.904, 15.418], [8.592, 1.983, 15.942], [5.788, 3.342, 17.386], [4.673, 3.503, 16.139], [7.242, 8.445, 20.778]]}, "structure_after_r2SCAN": {"cell_angstrom": [10.5, 10.5, 30.0], "elements": "Si O O Si Si Si Si O O Si Si O Si O O O O O O Si O O Si O O O O Si O Si O Si O O O O O O Si O O O Si O Si O Si Si O Si O Si Si O O Si O O O O O O O Si O Si O O O O O O O O O Hf Hf Hf O O O Hf O Hf O Hf O Hf Hf Hf O O O Hf O O Hf Hf O O Hf Hf O O O Hf O O Hf O O Hf O O O O O Hf Hf O O Hf O O Hf O O Hf Hf O O O O O O O O O O O Hf O O O O O O Ce O O Ce O Ce Tc O O O O O O O O Ce Ce Ce O O O Tc O O", "tags": "000110000011010101110110011001011111011101001111100011011110010010101010121212222212222122112112112121211122111211212122112212222111211211211122111111111111111111111111111", "positions_angstrom": [[0.76, 0.581, 5.924], [4.452, 4.374, 8.09], [8.65, 3.185, 6.813], [4.326, 3.981, 12.034], [9.566, 3.453, 10.346], [4.683, 7.5, 6.624], [5.706, 1.906, 6.017], [0.191, 9.733, 6.631], [2.17, 0.05, 5.272], [8.631, 1.666, 6.224], [5.947, 8.379, 9.986], [6.577, 8.615, 11.468], [9.533, 9.768, 7.774], [6.789, 6.927, 15.302], [4.379, 6.017, 6.011], [9.709, 1.988, 9.668], [1.183, 1.844, 6.85], [4.14, 1.258, 9.961], [8.093, 3.469, 11.044], [8.87, 10.448, 12.827], [5.341, 3.475, 5.752], [5.628, 9.8, 9.166], [7.419, 4.166, 12.342], [3.704, 10.429, 7.527], [3.813, 7.754, 7.98], [5.467, 0.313, 12.13], [3.535, 4.885, 13.077], [9.352, 4.511, 7.417], [2.787, 3.875, 6.114], [5.423, 7.751, 15.198], [4.206, 8.718, 5.633], [8.834, 2.629, 14.346], [10.179, 9.923, 9.239], [2.015, 5.479, 17.438], [8.943, 9.862, 16.125], [7.485, 10.056, 13.528], [7.197, 1.58, 5.474], [0.094, 7.225, 11.624], [3.188, 4.445, 9.135], [7.483, 3.19, 13.661], [8.646, 0.603, 7.467], [3.718, 4.073, 10.572], [1.56, 3.396, 7.061], [2.054, 3.38, 8.606], [3.248, 7.411, 9.42], [5.051, 8.438, 16.61], [2.992, 6.17, 13.884], [4.128, 0.989, 11.598], [2.167, 8.485, 9.896], [7.62, 7.162, 7.772], [9.89, 1.242, 5.231], [4.726, 0.668, 8.557], [6.176, 9.501, 12.754], [2.87, 0.199, 12.195], [8.622, 8.436, 7.769], [9.869, 0.559, 10.332], [6.96, 7.282, 9.272], [3.961, 2.428, 12.38], [5.862, 4.366, 12.025], [9.582, 4.357, 9.013], [0.354, 4.46, 6.782], [0.604, 0.604, 11.363], [4.675, 0.869, 5.297], [4.265, 4.461, 6.466], [8.604, 0.097, 11.234], [3.661, 10.243, 5.902], [2.583, 5.934, 9.297], [8.454, 5.859, 7.188], [2.541, 7.301, 12.846], [5.608, 1.663, 7.634], [8.214, 5.514, 12.673], [6.298, 7.531, 6.885], [9.662, 7.114, 14.857], [6.227, 1.597, 24.506], [9.996, 9.358, 13.2], [4.789, 1.596, 22.981], [8.25, 0.805, 17.336], [10.045, 5.091, 22.976], [5.902, 10.345, 22.694], [8.672, 5.09, 24.445], [3.376, 6.851, 22.501], [10.039, 1.595, 22.978], [8.931, 2.33, 18.56], [4.787, 8.597, 22.986], [3.374, 10.349, 22.498], [7.375, 10.344, 24.078], [8.634, 3.336, 22.493], [3.391, 6.67, 20.403], [7.377, 6.844, 24.079], [7.378, 3.341, 24.076], [1.647, 7.248, 19.459], [7.365, 4.855, 20.161], [3.416, 8.601, 24.458], [0.576, 5.334, 19.142], [4.208, 7.065, 18.616], [8.628, 6.846, 22.494], [3.404, 0.09, 20.344], [8.11, 10.186, 20.393], [0.975, 8.596, 24.506], [9.866, 5.018, 20.759], [2.125, 6.846, 24.083], [0.509, 1.532, 19.164], [5.91, 3.344, 22.685], [10.001, 1.734, 20.869], [0.433, 8.22, 17.12], [3.623, 3.386, 20.415], [0.661, 3.343, 22.686], [6.233, 5.092, 24.506], [0.242, 8.668, 19.1], [1.399, 1.369, 17.06], [2.213, 4.903, 20.266], [2.126, 3.344, 24.08], [9.602, 10.409, 18.77], [0.782, 3.434, 18.471], [0.654, 6.846, 22.692], [4.265, 8.576, 20.772], [0.652, 10.347, 22.692], [8.11, 6.658, 20.325], [2.122, 10.347, 24.082], [8.668, 8.596, 24.449], [4.641, 5.142, 20.888], [5.629, 8.648, 18.806], [3.418, 1.596, 24.455], [3.383, 3.342, 22.497], [8.352, 3.11, 20.383], [5.902, 6.847, 22.695], [0.981, 5.093, 24.506], [10.039, 8.596, 22.978], [4.794, 5.093, 22.982], [9.567, 6.858, 18.925], [7.133, 10.063, 18.478], [4.546, 10.299, 18.843], [8.624, 10.346, 22.492], [9.872, 5.078, 17.066], [4.592, 1.663, 20.927], [6.228, 8.595, 24.509], [1.528, 10.116, 19.634], [3.723, 0.807, 15.391], [0.975, 1.599, 24.507], [7.307, 1.488, 20.639], [-0.116, 8.926, 15.238], [9.641, 8.665, 20.82], [3.421, 5.095, 24.451], [8.668, 1.59, 24.451], [4.582, 3.469, 18.502], [9.384, 1.424, 13.353], [1.69, 5.724, 14.745], [1.309, 2.085, 12.958], [2.308, 1.924, 19.992], [6.288, 1.761, 16.995], [0.944, 3.908, 16.231], [6.838, 4.496, 17.1], [2.74, 7.376, 16.943], [2.295, 0.195, 15.999], [2.057, 2.885, 14.584], [7.103, 7.094, 18.401], [4.108, 6.706, 14.98], [0.19, 3.751, 11.492], [0.982, 0.419, 14.705], [2.75, 9.683, 17.334], [10.056, 3.716, 14.254], [5.329, 8.711, 13.878], [8.344, 6.572, 16.775], [10.262, 5.862, 13.048], [1.478, 8.888, 11.824], [4.571, 7.552, 10.356], [2.021, 8.878, 15.192], [8.712, 2.141, 15.837], [5.588, 3.342, 17.075], [4.626, 3.624, 15.734], [6.976, 8.489, 20.52]]}, "run_times": ["melt and quench of 2 cells with the learned potential PET-MAD, 64 runs (171 atoms): 2,659 to 7,281 s each on 4 vCPUs (AMD EPYC, Intel Xeon).", "r²SCAN relaxation, 127 runs (171 atoms): 703 to 15,956 s each on 16 vCPUs (AMD EPYC, Intel Xeon).", "HSE06 single point, 4 runs (171 atoms): 905 to 3,491 s each on 16 vCPUs (AMD EPYC, Intel Xeon).", "r²SCAN relaxation, with no result as it passed its time limit: 21,604 s on 16 vCPUs (AMD EPYC)."]}